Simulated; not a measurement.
{"what": "The passage of one Sn atom through monolayer h-BN with a 21.8° tilt boundary of pentagons and heptagons, with N–N bonds.", "series": ["Metals through monolayer h-BN with a 21.8° tilt boundary of pentagons and heptagons, with N–N bonds (the metal changes)", "Sn through openings in monolayer h-BN (the opening changes)"], "method": "Plane-wave PAW DFT in our DFT code, with a smooth cutoff about 510 eV, Gaussian smearing of 0.01 eV, a dipole correction and a search for lower electronic states at each minimum and top. Structures, and every value that names no other method, are from r²SCAN+rVV10 on Γ alone, at its own lattice constant. The values of HSE06+rVV10, rev-vdW-DF2, RPBE are single points at those structures, and not their own minima or saddles. HSE06's rVV10 has our DFT code's own fitted damping. RPBE has no dispersion. The periodic cell is neutral, with one guest, and the sheet free-standing, with no substrate, metal film or field. Energies are static, with no zero-point or thermal terms, and with collinear spin and no spin–orbit coupling.", "search": "The learned potential PET-MAD-S 1.6 proposed the structures: it dropped the atom on up to ten spots of each face (or of one, where they're alike) and put it at 16 random places in the sheet, all within 2.3 Å of the defect's middle, and relaxed 5 ways through, of which 1 had its minima relaxed in DFT. The minima and tops given here were then relaxed in r²SCAN+rVV10, with every atom free and the cell fixed, the tops by a climbing elastic band. The atom was also dropped into the widest channel in r²SCAN+rVV10 itself. The path is the lowest over all those hops, which may be joined through copies by symmetry. Hops that looked far lower than the highest weren't climbed. No path was tried on which the atom stays behind in place of one of the sheet's, so a lower route may exist.", "lab_check": "The barriers are unchecked, as we found no measured one for a metal's passage through a known opening. Against related measurements, mostly on supported sheets or bulk crystals, r²SCAN+rVV10 missed two of our marks. Taking a top under the free atom's energy plus 0.3 eV as passable, it gave 4 of 5 reported outcomes (3 of them inferred with DFT's help), but not the only one that was blocked, Au at bilayer silica. For K on graphene it gave a binding 46% (0.46 eV) stronger, and a height just over 7% lower, than those on graphite, against marks of 25% and 7%. It met our marks on 6 bond lengths in graphene's holes (1.2% off on average; 4 are EXAFS fits of N-doped carbon powders) and on adatoms' sites and magnetism (5 of 6 right, but not Co's site).", "known_errors": "The search can miss a lower path or minimum. A second one, with other random starts and twice the effort, moved 5 of 58 random cases' barriers by over 0.1 eV: one down by 0.4 eV (53%), and four up by 8 to 14%. Another learned potential led DFT to a barrier over 0.1 eV lower in 2 of 27 (by 4 to 5%), and to such a deeper minimum in 1 of 28 (by 7% of its binding). Cells about twice as large moved 10 barriers by 0.05 eV on average (1.5% of their mean, but 45% of the smallest), and their binding energies by up to 7%, though the cases that depend most on the k-mesh weren't among them. In 4 cases VASP, on the same structures, differed by up to 0.02 eV in the barrier (at most 8%) and up to 0.13 eV in the binding energy (29% of that one).", "definitions": "A minimum counts if the guest has pulled none of the sheet's atoms from its place and lies within 3.1 Å of the defect's axis, or else only where no other was found. A landing is the lowest such one that an atom dropped from that side relaxed into, which can lie within the sheet, or at which the proposed paths stopped at over 0.5 Å from the middle on that side, if the way from there has the same top. A barrier is the path's top over that landing, so it leaves out the energy to get away again afterwards. The binding energy is the free atom's and the empty sheet's, less that of the deepest minimum that counts, which needn't lie on the path. A height is over the sheet's middle plane, as that lies about the atom. The solid metal is β-Sn.", "empty_sheet": {"cell": "B48N48", "unstrained_lattice_constant_A": 2.499, "faces_are_alike": false, "widest_straight_channel_radius_to_the_nuclei_A": 1.58, "buckling_A": 2.12, "cell_moment_muB": {"r²SCAN+rVV10": 0.0, "HSE06+rVV10": 0.0, "rev-vdW-DF2": 0.0, "RPBE": 0.0}, "highest_filled_and_lowest_empty_level_from_the_upper_vacuum_eV": {"r²SCAN+rVV10": [-5.38, -2.06], "HSE06+rVV10": [-5.95, -1.81]}, "about": "The cell holds two opposed boundaries, 9.7 Å apart, and its sides were relaxed before the guest came. The second has the other element's like bonds, and the levels can be its."}, "free_atom_moment_muB": {"r²SCAN+rVV10": 2.0, "HSE06+rVV10": 2.0, "rev-vdW-DF2": 2.0, "RPBE": 2.0}, "energies": {"barrier_from_above_eV": {"r²SCAN+rVV10": 4.04, "HSE06+rVV10": 4.06, "rev-vdW-DF2": 4.06, "RPBE": 3.93}, "barrier_from_below_eV": {"r²SCAN+rVV10": 4.04, "HSE06+rVV10": 4.06, "rev-vdW-DF2": 4.06, "RPBE": 3.93}, "binding_energy_eV": {"r²SCAN+rVV10": 1.94, "HSE06+rVV10": 1.71, "rev-vdW-DF2": 1.96, "RPBE": 1.62}, "top_over_the_free_atom_eV": {"r²SCAN+rVV10": 2.1, "HSE06+rVV10": 2.35, "rev-vdW-DF2": 2.1, "RPBE": 2.31}, "deepest_minimum_over_the_solid_metal_eV": {"r²SCAN+rVV10": 1.45}, "top_over_the_solid_metal_eV": {"r²SCAN+rVV10": 5.49}, "deepest_minimum_over_an_adatom_on_the_perfect_sheet_eV": {"r²SCAN+rVV10": -1.39, "HSE06+rVV10": -1.18, "rev-vdW-DF2": -1.44, "RPBE": -1.58}, "top_over_an_adatom_on_the_perfect_sheet_eV": {"r²SCAN+rVV10": 2.65, "HSE06+rVV10": 2.89, "rev-vdW-DF2": 2.62, "RPBE": 2.36}}, "agreement": {"barrier_from_above": "The 4 functionals span 0.13 eV (3% of r²SCAN+rVV10's value), and agree on the sign.", "binding_energy": "The 4 functionals span 0.34 eV (18% of r²SCAN+rVV10's value), and agree on the sign.", "top_over_the_free_atom": "The 4 functionals span 0.25 eV (12% of r²SCAN+rVV10's value), and agree on the sign."}, "rates": {"about": "log₁₀ of the passages a second of an atom at the upper landing, by Arrhenius's law with an assumed, and not calculated, attempt frequency of 10¹³ per second. It leaves out getting away on the far side, and the atom's leaving by easier ways.", "at_100_C": {"r²SCAN+rVV10": -41.6, "HSE06+rVV10": -41.8, "rev-vdW-DF2": -41.8, "RPBE": -40.1, "spread_in_decades": 1.8}, "at_400_C": {"r²SCAN+rVV10": -17.2, "HSE06+rVV10": -17.4, "rev-vdW-DF2": -17.4, "RPBE": -16.4, "spread_in_decades": 1.0}}, "landing_from_above": {"height_A": 2.12, "nearest_neighbours_A": {"N": [2.06, 2.06]}, "guest_hirshfeld_moment_muB": 0.0, "guest_bader_charge_e": 1.23, "sheet_bonds_opened": ["N–N from 1.43 to 2.63 Å"], "largest_move_of_a_sheet_atom_A": 2.81, "cell_moment_muB": {"r²SCAN+rVV10": 0.0, "HSE06+rVV10": 0.0, "rev-vdW-DF2": 0.0, "RPBE": 0.0}, "highest_filled_and_lowest_empty_level_from_the_upper_vacuum_eV": {"r²SCAN+rVV10": [-5.26, -3.01], "HSE06+rVV10": [-5.83, -2.82]}}, "landing_from_below": {"height_A": -2.11, "nearest_neighbours_A": {"N": [2.06, 2.06]}, "guest_hirshfeld_moment_muB": 0.0, "guest_bader_charge_e": 1.23, "sheet_bonds_opened": ["N–N from 1.43 to 2.62 Å"], "largest_move_of_a_sheet_atom_A": 1.18, "cell_moment_muB": {"r²SCAN+rVV10": 0.0, "HSE06+rVV10": 0.0, "rev-vdW-DF2": 0.0, "RPBE": 0.0}, "highest_filled_and_lowest_empty_level_from_the_upper_vacuum_eV": {"r²SCAN+rVV10": [-5.5, -3.25], "HSE06+rVV10": [-6.08, -3.07]}}, "top_of_the_path": {"height_A": -0.04, "nearest_neighbours_A": {"N": [2.01, 2.07, 2.12], "B": [2.12, 2.33]}, "guest_hirshfeld_moment_muB": 0.0, "guest_bader_charge_e": 1.65, "sheet_bonds_opened": ["N–N from 1.43 to 2.95 Å", "B–N from 1.48 to 3.35 Å"], "largest_move_of_a_sheet_atom_A": 2.28, "cell_moment_muB": {"r²SCAN+rVV10": 0.0, "HSE06+rVV10": 0.0, "rev-vdW-DF2": 0.0, "RPBE": 0.0}, "highest_filled_and_lowest_empty_level_from_the_upper_vacuum_eV": {"r²SCAN+rVV10": [-5.41, -2.99], "HSE06+rVV10": [-5.97, -2.81]}, "energy_of_bending_the_sheet_alone_eV": 10.04}, "path": {"about": "From above to below, in r²SCAN+rVV10. Energies count from the landing from above, and the images' include the smearing's entropy.", "steps": [{"minimum_eV": 0.0, "height_A": 2.12, "nearest_neighbours_A": {"N": [2.06, 2.06]}}, {"hop": "climbed", "top_eV": 4.04, "images_height_A": [2.12, 2.11, 2.04, 0.92, -0.04, -2.01, -2.14, -2.13, -2.11], "images_eV": [0.0, 0.18, 0.96, 3.91, 4.04, 1.54, 0.81, 0.31, 0.0], "images_cell_moment_muB": [0, 0, 0, 0, 0, 0, 0, 0, 0]}, {"minimum_eV": 0.0, "height_A": -2.11, "nearest_neighbours_A": {"N": [2.06, 2.06]}}], "crosses_this_far_from_the_axis_A": 0.3}, "structures": {"about": "Cartesian positions in Å, from r²SCAN+rVV10, of the guest and of 24 of the sheet's atoms about its way.", "cell": [[13.253, 0.0, 0.0], [0.0, 19.338, 0.0], [0.0, 0.0, 14.0]], "empty": ["N -3.33 2.40 -0.68", "B -2.83 1.11 -0.91", "N -1.46 0.71 -0.86", "N 0.97 1.36 -0.62", "B -0.44 1.68 -0.63", "B -0.01 4.13 -0.19", "N -0.94 3.06 -0.43", "B -2.35 3.40 -0.40", "N 1.41 3.86 -0.24", "B 1.88 2.52 -0.53", "B 3.79 -1.11 -0.91", "N 3.30 2.40 -0.68", "N -0.94 -3.06 -0.43", "N 2.93 0.00 -1.04", "B 3.79 1.11 -0.91", "N -1.46 -0.71 -0.86", "B -0.44 -1.68 -0.63", "N 0.97 -1.36 -0.62", "B 1.54 0.00 -0.78", "B 1.88 -2.52 -0.53", "N 3.30 -2.40 -0.68", "N -3.33 -2.40 -0.68", "B -2.83 -1.11 -0.91", "N -3.70 0.00 -1.04"], "landing_from_above": ["Sn -0.63 0.02 3.22", "N -3.31 2.34 0.59", "B -2.80 1.22 1.34", "N -1.47 1.32 1.86", "N 0.90 1.41 0.91", "B -0.50 1.91 1.01", "B 0.00 4.13 0.01", "N -0.94 3.09 0.28", "B -2.36 3.37 0.23", "N 1.40 3.84 0.20", "B 1.86 2.53 0.62", "B 3.78 -1.10 1.00", "N 3.29 2.40 0.73", "N -0.94 -3.09 0.33", "N 2.90 0.00 1.12", "B 3.78 1.11 0.98", "N -1.47 -1.30 1.89", "B -0.50 -1.90 1.04", "N 0.90 -1.40 0.94", "B 1.47 0.00 1.01", "B 1.86 -2.54 0.67", "N 3.29 -2.40 0.78", "N -3.31 -2.34 0.64", "B -2.80 -1.20 1.36", "N -3.62 0.01 1.41"], "landing_from_below": ["Sn -0.63 -0.02 -3.22", "N -3.31 2.34 -0.63", "B -2.80 1.21 -1.36", "N -1.47 1.30 -1.89", "N 0.90 1.40 -0.94", "B -0.50 1.91 -1.04", "B 0.00 4.13 -0.07", "N -0.94 3.09 -0.33", "B -2.36 3.37 -0.28", "N 1.40 3.85 -0.26", "B 1.86 2.54 -0.67", "B 3.78 -1.11 -0.98", "N 3.29 2.40 -0.78", "N -0.94 -3.09 -0.28", "N 2.90 0.00 -1.12", "B 3.78 1.10 -0.99", "N -1.47 -1.32 -1.86", "B -0.50 -1.91 -1.01", "N 0.90 -1.41 -0.92", "B 1.48 0.00 -1.01", "B 1.86 -2.54 -0.63", "N 3.29 -2.40 -0.74", "N -3.31 -2.34 -0.60", "B -2.80 -1.22 -1.34", "N -3.62 -0.01 -1.41"], "top_of_the_path": ["Sn -0.04 0.31 -0.08", "N -3.39 2.27 -1.00", "B -2.80 0.97 -0.83", "N -1.49 0.77 -1.39", "N 0.83 1.54 -1.57", "B -0.58 1.88 -1.72", "B -0.05 4.21 -1.32", "N -1.07 3.21 -1.60", "B -2.47 3.39 -1.23", "N 1.37 3.88 -1.19", "B 1.80 2.50 -1.14", "B 3.85 -1.05 1.07", "N 3.17 2.22 -0.60", "N -0.92 -3.17 1.53", "N 2.91 0.01 0.82", "B 3.65 1.03 0.07", "N -1.33 -0.77 1.13", "B -0.45 -1.81 1.52", "N 1.04 -1.54 1.65", "B 1.58 -0.32 1.12", "B 1.98 -2.64 1.61", "N 3.40 -2.35 1.45", "N -3.26 -2.28 1.00", "B -2.69 -1.00 0.71", "N -3.50 -0.02 -0.01"]}, "run_times": ["relaxation with r²SCAN+rVV10 in our DFT code (2 atoms): 4 s on 8 vCPUs (AMD EPYC).", "starting structures, relaxed by the learned potential PET-MAD-S 1.6 (96 atoms): 104 s on 4 vCPUs (AMD EPYC).", "relaxation with r²SCAN+rVV10 in our DFT code (96 atoms): 42 s on 16 vCPUs (AMD EPYC).", "r²SCAN+rVV10 relaxations in our DFT code, with searches for lower electronic states, 13 runs (96 to 97 atoms): 32 to 642 s each on 16 vCPUs (AMD EPYC, Intel Xeon).", "a search for resting places and paths, by the learned potential PET-MAD-S 1.6 (97 atoms): 1,531 s on 8 vCPUs (AMD EPYC).", "r²SCAN+rVV10 climbing elastic band in our DFT code, with a search for lower electronic states at its top, 3 runs (97 atoms): 493 to 1,170 s each on 16 vCPUs (AMD EPYC, Intel Xeon).", "single points in our DFT code, with searches for lower electronic states, by r²SCAN+rVV10, rev-vdW-DF2, RPBE, 5 runs (1 to 97 atoms): 68 to 323 s each on 16 vCPUs (AMD EPYC, Intel Xeon).", "HSE06+rVV10 single point in our DFT code, started from r²SCAN+rVV10's, with searches for lower electronic states, 3 runs (97 atoms): 20 to 23 s each on one H100.", "single points in our DFT code, with searches for lower electronic states, by r²SCAN+rVV10 (96 atoms): 413 s on 16 vCPUs (Intel Xeon).", "HSE06+rVV10 single point in our DFT code, started from r²SCAN+rVV10's, with searches for lower electronic states, 2 runs (1 to 96 atoms): 18 to 29 s each on one H200.", "r²SCAN+rVV10 relaxation of the solid metal in our DFT code (2 atoms): 38 s on 8 vCPUs (AMD EPYC)."]}